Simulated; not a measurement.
{"formula": "Cs3LaSm2S6", "space_group": "C2/m", "property": "effective masses", "method": {"name": "r²SCAN+rVV10 without spin–orbit coupling or phonons, as the bare bands' conductivity masses, averaged over each edge's carriers at 300 K", "program": "Our DFT code and BoltzTraP2 26.3.1", "known_error": "We have no test with 4f electrons in the core, and in our tests against HSE06 with spin–orbit coupling, r²SCAN's mean masses were 8% off for the electrons of 12 semiconductors and 13% off for the holes of nine, which were mostly too light."}, "notes": ["A carrier's mass is the harmonic mean over directions.", "The distance to the next band is the least at one k-point, among the states within 0.1 eV of the edge.", "Real 4f levels, which are left out, can lie within the gap, and then take the place of a band edge.", "Coordinates of k are in the reciprocal axes of the conventional cell.", "The remaining notes are on the crystal's structure and ground state.", "Sm is calculated as trivalent, with its 4f electrons held in the core, so their moment and levels are left out. Its PAW file is pslibrary's, regenerated with an added f projector that was set by agreement with VASP.", "Sm's empty 4f level may really lie below the conduction band, and narrow the gap.", "The gap in r²SCAN+rVV10 is usually too narrow, unless a real 4f level lies inside it."], "structure": {"cell": {"a": 7.276, "b": 12.602, "c": 8.398, "beta": 106.78}, "sites": [["Cs", "2a", 0, 0, 0], ["Cs", "4g", 0, 0.3344, 0], ["La", "2d", 0, 0.5, 0.5], ["Sm", "4h", 0, 0.1667, 0.5], ["S", "4i", 0.2214, 0, 0.6869], ["S", "8j", 0.233, 0.3295, 0.6875]], "relaxed_in": "r²SCAN+rVV10", "starting_structure": "a calculated one from the Alexandria database"}, "values": {"electron_mass_mₑ": 0.53, "electron_masses_by_direction_mₑ": {"along b": 0.49, "at 3° from a": 0.5, "at 3° from the normal to the ab plane": 0.6}, "electron_density_of_states_mass_mₑ": 1.2, "effective_density_of_conduction_states_at_300_K_per_cm3": 3.4e+19, "conduction_bottom_at": "zone-boundary point k = (0, 1, 0)", "distance_to_the_next_conduction_band_eV": 0.47, "hole_mass_mₑ": 1.2, "hole_masses_by_direction_mₑ": {"along b": 0.92, "along a": 0.92, "normal to the ab plane": 3.9}, "hole_density_of_states_mass_mₑ": 2.3, "effective_density_of_valence_states_at_300_K_per_cm3": 8.7e+19, "valence_top_at": "Γ", "distance_to_the_next_valence_band_eV": 0.0}, "ground_state": {"method": "r²SCAN+rVV10", "program": "our DFT code", "energy_above_hull_meV_per_atom": 5, "magnetic_order_without_4f_moments": "none"}, "notes_on_the_results": {"notes": ["Two bands meet at the valence top, to within 5 meV."]}, "run_times": {"this_property": ["Our DFT code, r²SCAN+rVV10 single point with band energies, 6 runs (12 atoms, 24 k-points): from 12 s (bands at 55 k-points) to 46 s (bands at 320 k-points) on 16 vCPUs (Intel Xeon), summing to 2.9 min.", "BoltzTraP2, band interpolation and Boltzmann transport (12 atoms, 9 bands, 647 irreducible k-points): 70 s on 4 vCPUs (AMD EPYC).", "Together these used 51 vCPU-minutes."]}}